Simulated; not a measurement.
{"formula": "AgTiF6", "space_group": "P-1", "property": "band gap", "method": {"name": "HSE06, without phonons or spin–orbit coupling", "program": "dft", "known_error": "We have no test on such magnets, and in our tests on 44 magnetic insulators of 3d metals HSE06 missed the measured gap by 0.7 eV on average."}, "notes": ["Whether the gap is direct is judged in the zone of the magnetic cell, which is twice as large as the crystal's primitive cell and folds its bands.", "The remaining notes are on the crystal's structure and ground state.", "r²SCAN can choose the wrong magnetic order, or give one to a crystal that really has none."], "structure": {"cell": {"a": 5.07, "b": 5.2, "c": 5.787, "alpha": 93.57, "beta": 116.88, "gamma": 119.11}, "sites": [["Ag", "1a", 0, 0, 0], ["Ti", "1g", 0, 0.5, 0.5], ["F", "2i", 0.1262, 0.3985, 0.2629], ["F", "2i", 0.1511, 0.2945, 0.7119], ["F", "2i", 0.4734, 0.8809, 0.7289]], "relaxed_in": "r²SCAN", "starting_structure": "a measured one from the Crystallography Open Database"}, "values": {"band_gap_eV": 2.95, "gap_type": "indirect", "least_direct_gap_eV": 2.98, "sizes_of_the_largest_moments_within_atomic_spheres_μB": {"Ag": 0.67}}, "ground_state": {"method": "r²SCAN", "program": "dft", "energy_above_hull_meV_per_atom": 0, "band_gap_eV": 1.05, "magnetic_order": "antiferromagnetic"}, "run_times": {"this_property": ["HSE06 single point with band energies (16 atoms, 32 k-points, bands at 1 k-point, spin-polarised): 4.2 min on 16 vCPUs (Intel Xeon)."]}}